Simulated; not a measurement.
{"formula": "LaFe5Ga7", "space_group": "Imm2", "property": "magnetocrystalline anisotropy and orbital moments", "method": {"name": "r²SCAN with spin–orbit coupling, in the projected form, by second variation, summed by tetrahedra, without the spins' canting", "program": "dft", "known_error": "On 20 ferromagnetic metals in our tests, given their measured structures and orders, it had the measured easy direction for 16 and the anisotropy constant within a factor of two for 10, but another order can reverse its sign. r²SCAN has no unique form for spins that can tilt. On 60 random magnets with small cells, in the DFT code but with smearing, older PAW data and coarser k-meshes, the spin–orbit part in its multicollinear form, which we trust less, differed from the projected form's by a median of 21%, and had the other sign for 6."}, "notes": ["The anisotropy is for 0 K, and includes the dipolar energy. We haven't tested the orbital moments against measurements.", "An element's sites are numbered as they come in the structure.", "The remaining notes are on the crystal's structure and ground state.", "r²SCAN puts the magnetic metals Cr, Fe and Co too low in energy beside many of their compounds, so one that has been made can seem unstable, most of all where that element is among its competing phases.", "r²SCAN can give a metal moments that are too large, or that the real one lacks, and can choose the wrong order."], "caution": "Some of these results are doubtful; see the notes after them.", "values": {"anisotropy_constant_MJ_per_m3": 0.094, "anisotropy_energy_meV_per_magnetic_atom": 0.023, "easy_axis": "c", "hard_axis": "a", "direction_is_clear_of_the_k_point_error": false, "spin_magnetisation_T": 0.71, "orbital_moments_μB": {"spins along c": {"La": -0.007, "Fe1": 0.063, "Fe2": 0.063, "Ga1": -0.004, "Ga2": -0.003, "Ga3": -0.003, "Ga4": 0.001, "Ga5": 0.001}, "spins along b": {"La": -0.013, "Fe1": 0.055, "Fe2": 0.065, "Ga1": -0.001, "Ga2": -0.001, "Ga3": 0.001, "Ga4": -0.003, "Ga5": -0.003}}}, "structure": {"cell": {"a": 5.061, "b": 8.815, "c": 8.881}, "sites": [["La", "2a", 0, 0, 0], ["Fe", "2b", 0, 0.5, 0.2575], ["Fe", "8e", 0.25, 0.2487, 0.7521], ["Ga", "2a", 0, 0, 0.3424], ["Ga", "2a", 0, 0, 0.6653], ["Ga", "2b", 0, 0.5, 0.7382], ["Ga", "4d", 0, 0.2807, 0.4964], ["Ga", "4d", 0, 0.3464, 0.0093]], "relaxed_in": "r²SCAN", "starting_structure": "a calculated one from the Alexandria database"}, "ground_state": {"method": "r²SCAN", "program": "dft", "energy_above_hull_meV_per_atom": 53, "magnetic_order": "ferromagnetic"}, "notes_on_the_results": {"notes": ["Spin–orbit coupling is added to the collinear state by second variation. In r²SCAN the spin moments within atomic spheres are La −0.09, Fe1 2.79, Fe2 2.59, Ga1 −0.04, Ga2 −0.05, Ga3 −0.05, Ga4 −0.06, Ga5 −0.05 μB.", "The easiest direction comes out as c. Spins along b cost 0.0231 meV per magnetic atom more, and along a, the hardest, 0.0337. The barrier between the first two is K = 0.094 MJ/m³, to within about 0.066 from the k-points and how they are summed. K is too near its error, so which direction is easier isn't settled.", "In meV per magnetic atom, the energy along b less that along c is made of +0.061 from spin–orbit coupling in second variation with smearing, −0.001 from removing the smearing and −0.036 from the dipolar fields between the atoms (without a sample's shape). Half the change in each element's spin–orbit energy is La −0.037, Fe +0.113, Ga −0.015. That splits what two elements cause together equally between them, and would add up to the first part if second order were exact.", "Orbital moments are means over a site's atoms, projected on orthogonalised (Löwdin) atomic orbitals, in second variation, and positive where parallel to the atom's spin.", "The anisotropy field 2|K|/M would be 0.329 T and the hardness 0.48, but no field, magnetic hardness or energy product is given as a value, since K's sign isn't settled.", "The dipolar part is summed over the spin density of the run without spin–orbit coupling. It leaves out each atom's field on itself, taking an atom to be all the points that lie nearest to it. With touching spheres as the atoms, it would be −0.035 meV per magnetic atom, in place of −0.036.", "In its projected form, r²SCAN sees the spin density only along the direction that is being tested, so a tilt of the spins away from that direction has no exchange field. Symmetry lets the spins cant when they lie along some of these directions. The projected form leaves out the energy of that canting, which can exceed the whole anisotropy, and reverse its sign.", "The finest k-mesh has 2,400 points. The directions' energies are summed on it by tetrahedra, which have no smearing but converge more slowly with the k-mesh. The density, the spin and orbital moments and the elements' shares have a Gaussian smearing of 0.1 eV. The PAW data and the cutoff, of 561 eV, are the defaults of the DFT code."]}, "run_times": {"this_property": ["r²SCAN single point (13 atoms, 300 k-points, spin-polarised): 1.9 min on 8 vCPUs (Intel Xeon).", "NumPy and SciPy, dipolar sum over the spin density: 11 s on 8 vCPUs (Intel Xeon).", "r²SCAN single point with force-theorem magnetic anisotropy, continued from the converged state (13 atoms, 300 k-points, 2,400-point k-mesh for the non-self-consistent bands, spin-polarised): 17 min on 8 vCPUs (Intel Xeon).", "Together these used 2.5 vCPU-hours."]}}